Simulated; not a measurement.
{"formula": "Mg8Au", "space_group": "I4/mmm", "property": "relaxed structure and formation energy", "method": {"name": "r²SCAN", "program": "dft", "known_error": "On alloys and other crystals with few anions or none in our tests, it missed measured formation enthalpies by 0.05 eV per atom and volumes by 1.5% on average. Its competing phases and elements may have used any of our builds. Put on one zero, their energies agreed within 0.13 meV per atom in nine of ten, but about one magnetic run in fifty ended in another state."}, "notes": ["The values with spin–orbit coupling rest on a further run, with no atom moved. All the others leave it out.", "The hull is built from a list of measured and predicted phases of these elements, in the same method. Most of those were relaxed by a learned potential and then loosely by DFT, which in a few left the potential's cell as it was.", "In our tests the cohesive energies of 22 transition metals missed by 0.4 eV per atom on average, and a compound carries its elements' errors in proportion.", "The states at the Fermi level are averaged over about 0.1 eV.", "A label such as Mg1 counts that element's sites, in the structure's order.", "The formation energy is relative to hcp Mg and fcc Au.", "Our list of phases has no other structure of this formula, so none was compared."], "values": {"formation_energy_eV_per_atom": -0.127, "energy_above_hull_meV_per_atom": 66, "cohesive_energy_eV_per_atom": 2.03, "band_gap_eV": 0.0, "states_at_fermi_level_per_eV_per_atom": 0.36, "unenhanced_sommerfeld_coefficient_mJ_per_K2_per_mol_of_atoms": 0.85, "density_g_per_cm3": 3.46, "volume_Å3_per_atom": 20.88, "magnetic_order": "none", "formation_energy_with_spin_orbit_eV_per_atom": -0.131, "band_gap_with_spin_orbit_eV": 0.0, "states_at_fermi_level_with_spin_orbit_per_eV_per_atom": 0.36, "dimensions_of_bonding": 3, "is_polar": false, "nearest_neighbours_Å": {"Mg–Au": 2.94, "Mg–Mg": 3.02}, "neighbours": {"Mg1": "2 Au at 2.94 Å and 10 Mg at 3.02 to 3.32 Å [cuboctahedron]", "Mg2": "11 Mg at 3.02 to 3.32 Å and 1 Au at 3.19 Å [cuboctahedron]", "Au": "12 Mg (8 at 2.94 and 4 at 3.19 Å) [cuboctahedron]"}, "lowest_mixture_of_other_formulas": [{"formula": "Mg", "share_of_atoms": 0.556}, {"formula": "Mg3Au", "space_group": "P6_3cm", "share_of_atoms": 0.444, "formation_energy_eV_per_atom": -0.434, "structure_is_from": "the Materials Project"}], "energy_above_that_mixture_meV_per_atom": 66}, "structure": {"cell": {"a": 9.669, "c": 4.02}, "sites": [["Mg", "8h", 0.343, 0.343, 0], ["Mg", "8i", 0.3295, 0, 0], ["Au", "2a", 0, 0, 0]], "relaxed_in": "r²SCAN", "before_relaxation": {"source": "a calculated one from the Alexandria database", "space_group": "I4/mmm", "cell": {"a": 10.01, "c": 3.839}, "sites": [["Mg", "8h", 0.3435, 0.3435, 0], ["Mg", "8i", 0.3319, 0, 0], ["Au", "2a", 0, 0, 0]]}}, "notes_on_the_results": {"notes": ["DFT reaches this structure both by itself and after a learned potential has taken the relaxation's first steps. No distortion of lower symmetry was looked for, except any that an order of spins or orbitals brings, so the crystal may be unstable against one.", "No moments survive from a start with parallel spins."]}, "run_times": {"relaxation_and_ground_state": ["The learned potential PET-MAD, first guess at the structure, which DFT may not use (9 atoms): 13 s on 4 vCPUs (AMD EPYC).", "r²SCAN single point, 5 runs (9 atoms): from 6 s (48 k-points, spin-polarised) to 15 s (648 k-points) on 4 vCPUs (AMD EPYC), summing to 48 s.", "r²SCAN relaxation, 3 runs (9 atoms): from 8 s (81 k-points, 4 steps) to 20 s (192 k-points, 9 steps) on 4 vCPUs (AMD EPYC), summing to 37 s.", "r²SCAN relaxation (9 atoms, 648 k-points, 6 steps): 13 s on 16 vCPUs (AMD EPYC).", "r²SCAN single point with band energies (9 atoms, 320 k-points, bands at 145 k-points): 8 s on 16 vCPUs (AMD EPYC).", "r²SCAN single point with density of states (9 atoms, 162 k-points, 1,296-point k-mesh for the density of states): 22 s on 4 vCPUs (AMD EPYC).", "r²SCAN+SOC single point with density of states (9 atoms, 162 k-points, 1,296-point k-mesh for the density of states): 19 s on 16 vCPUs (AMD EPYC).", "Together these used 19 vCPU-minutes."]}}